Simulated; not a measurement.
{"material": "amorphous SiO₂/largely crystalline HfO₂ with an oxide layer of 75% Nb and 25% Ac", "family": "dipole layers between amorphous silica and largely crystalline hafnia", "design": {"dopant": "Ac", "codopant": "Nb", "share": 75}, "added_cations_1e14_per_cm2": {"Ac": 1.81, "Nb": 5.44}, "method": "Learned potentials made this structure. NEP89 quenched the two films, and PET-MAD relaxed them, and then, with every mass set to 25 u, melted the middle of the stack at 5000 K, held it at 3200 K for 4.5 ps, cooled it to 1400 K in 9 ps and then to 100 K, and relaxed it. r²SCAN at 500 eV (PAW, Γ point, dipole correction) then relaxed it for up to 12 steps, towards 0.12 eV/Å. Atoms tagged 0 stayed where the potentials put them, and those tagged 2 moved as one body. The undoped stacks' and crystalline oxides' values were calculated beforehand in the DFT code, with the same PAW files. A threshold shift is the vacuum step of a blank, which is the same stack with a layer of HfO₂, less this stack's.", "check_against_measurements": "This method missed its check: for six elements, differences between mean shifts were 0.32 V off, where 0.25 was allowed and predicting no change gives 0.44. That supports a large change's direction, and not its size. The other quantities are unchecked. No measured shift was compared for Ac. No measured shift was compared for Nb.", "limits": "There is no silicon channel, gate metal or fixed charge, and the layer was put at the interface by hand. The potentials have no explicit long-range electrostatics. PET-MAD's energies favour large dipoles more than r²SCAN's do, so it probably exaggerates differences between layers. The slab's free faces can set its gap. The melt's height is fixed by an assumed volume for each oxide, which the added thickness mostly repeats.", "note": "This is one small glass. Its step scatters from glass to glass by 0.6 to 1.2 V, depending on the layer, so only the mean of many is a prediction. A state's shares are as the DFT code divides it among the atoms, and another division would give other shares.", "zero_of_the_shifts": "The blank only adds HfO₂ to HfO₂, which should shift nothing, yet its vacuum step lies 0.26 ± 0.05 V from that of the stack with no layer, for an unknown cause. So the zero of these shifts is unsure by about that much, and those from the blank were mostly more negative than the measured ones. This layer's mean shift is negative from the blank and positive from the stack with no layer, so the calculation doesn't show which way it moves a threshold.", "threshold_shift_of_all_cells_V": {"mean": -0.181, "standard_error": 0.074, "cells": 128, "mean_from_the_stack_with_no_layer": 0.084}, "r2SCAN": {"vacuum_step_hafnia_less_silica_eV": -1.848, "slab_gap_eV": 3.187, "highest_filled_state_shares": {"O": 0.95, "Si": 0.03, "Hf": 0.0, "Ac": 0.01, "Nb": 0.0}, "lowest_empty_state_shares": {"O": 0.33, "Si": 0.0, "Hf": 0.04, "Ac": 0.01, "Nb": 0.62}, "threshold_shift_V": 0.821, "largest_force_left_eV_per_angstrom": 0.074, "dopants": {"Ac": {"effective_coordination_number": 5.29, "oxygen_bond_angstrom": 2.509, "share_of_its_oxygens_on_Si": 0.5, "share_of_its_oxygens_on_Hf": 0.42}, "Nb": {"effective_coordination_number": 4.86, "oxygen_bond_angstrom": 1.928, "share_of_its_oxygens_on_Si": 0.26, "share_of_its_oxygens_on_Hf": 0.56}}, "Si_O_Si_bridges": 42, "oxygens_on_one_Si": 12, "O_O_bonds": 0}, "structure_from_the_learned_potentials": {"cell_angstrom": [10.5, 10.5, 30.0], "elements": "O Si O Si O O O O O O Si O Si O O O O Si O Si O O O Si O O Si O O O O Si Si Si O O Si O Si O O O O O O O Si Si Si O Si O Si Si O Si O O O O Si O Si Si O O O O O O Si O O Hf O O O O O O O Hf O O Hf O O Hf Hf Hf Hf O O O O O Hf O O O O O Hf O Hf Hf Hf O Hf O Hf Hf O O O Hf O Hf Hf O O O O Hf O O O O O O Hf O O Hf O O Hf O O Hf Hf O O O Ac O O Nb Nb Nb Nb O O O O O O Nb O O O Nb O O O O O Ac O O", "tags": "10001100010110110101101110011001111100011100111000100111100001000000010011211212221112221112221121211221212112211211211221221222211222112112221111111111111111111111111111", "positions_angstrom": [[0.514, 4.672, 16.058], [8.499, 0.38, 6.58], [6.005, 5.307, 8.172], [9.253, 5.872, 7.115], [7.545, 2.434, 12.29], [6.822, 3.451, 10.116], [2.183, 1.842, 8.36], [8.112, 10.235, 8.023], [0.698, 2.908, 6.44], [5.943, 9.056, 9.512], [9.8, 2.844, 7.287], [0.256, 5.748, 9.968], [0.992, 1.87, 9.457], [5.594, 0.103, 7.553], [2.505, 5.523, 11.161], [9.205, 10.217, 11.781], [1.512, 9.627, 8.029], [4.862, 0.388, 12.544], [10.091, 1.973, 8.624], [9.796, 7.06, 9.943], [4.486, 4.398, 9.991], [7.318, 10.379, 5.568], [6.956, 0.917, 9.945], [4.132, 5.474, 11.167], [5.132, 1.704, 11.565], [7.854, 5.862, 6.282], [1.434, 7.113, 6.265], [6.39, 7.01, 15.844], [3.136, 8.544, 9.885], [1.994, 0.681, 6.0], [9.397, 4.352, 7.653], [7.742, 7.746, 15.373], [0.157, 9.856, 11.252], [1.147, 4.72, 10.825], [8.06, 7.596, 13.756], [4.632, 9.51, 11.718], [5.011, 2.874, 6.365], [5.503, 6.865, 6.064], [4.252, 7.87, 6.072], [6.075, 0.242, 13.541], [7.434, 9.335, 15.595], [0.889, 0.602, 10.453], [9.069, 6.907, 8.378], [4.816, 9.271, 5.356], [8.906, 6.891, 11.322], [4.838, 6.929, 10.878], [7.626, 3.663, 13.448], [2.5, 8.381, 8.421], [2.096, 2.129, 6.756], [8.59, 2.023, 6.557], [4.698, 8.512, 10.449], [5.71, 4.23, 5.784], [5.738, 3.947, 9.048], [8.786, 6.402, 12.883], [7.788, 5.119, 12.788], [6.598, 2.098, 10.981], [1.345, 3.29, 10.138], [1.685, 7.072, 7.885], [0.053, 6.23, 6.147], [9.991, 10.393, 6.274], [1.025, 9.971, 6.499], [4.546, 4.957, 12.655], [6.66, 10.376, 8.735], [6.28, 5.552, 6.571], [3.852, 8.416, 7.539], [5.303, 1.534, 5.483], [3.381, 3.003, 6.331], [5.571, 2.79, 7.909], [1.128, 8.597, 5.67], [1.073, 9.771, 12.701], [5.718, 0.02, 5.93], [2.946, 6.941, 5.58], [4.132, 2.492, 20.534], [6.877, 10.244, 17.319], [6.425, 9.159, 22.824], [4.829, 4.988, 21.038], [7.616, 7.611, 20.411], [6.423, 3.912, 22.825], [8.074, 9.254, 18.607], [8.176, 3.586, 24.636], [8.175, 8.838, 24.637], [4.673, 5.027, 23.119], [9.01, 7.329, 16.23], [1.0, 10.44, 20.983], [2.986, 4.178, 20.327], [9.924, 9.16, 22.82], [1.182, 1.144, 24.584], [8.174, 10.275, 23.11], [6.203, 2.152, 20.337], [2.833, 0.803, 20.442], [4.23, 2.385, 17.482], [9.927, 1.186, 22.629], [4.676, 1.144, 24.583], [2.922, 3.913, 22.826], [5.43, 8.781, 17.999], [9.871, 0.888, 19.122], [4.676, 10.274, 23.111], [0.239, 9.388, 17.849], [1.172, 3.584, 24.644], [3.005, 1.046, 18.396], [10.105, 5.968, 13.793], [6.424, 6.436, 22.634], [2.924, 7.69, 24.215], [8.226, 10.106, 21.049], [2.924, 2.437, 24.211], [5.012, 6.83, 17.19], [9.925, 2.44, 24.212], [3.094, 6.139, 19.459], [9.768, 9.412, 19.8], [1.17, 8.837, 24.638], [1.174, 5.025, 23.118], [10.068, 5.873, 20.274], [2.636, 3.812, 18.255], [2.927, 1.19, 22.623], [8.08, 2.55, 20.761], [3.057, 7.633, 20.597], [4.67, 3.584, 24.639], [6.472, 9.31, 20.278], [3.556, 9.718, 17.48], [9.928, 3.909, 22.824], [8.167, 1.147, 24.581], [1.221, 5.098, 21.042], [1.18, 6.397, 24.587], [1.173, 10.276, 23.11], [5.033, 0.597, 16.867], [2.929, 6.44, 22.631], [2.923, 9.165, 22.829], [9.924, 6.436, 22.634], [8.176, 6.396, 24.589], [6.436, 0.575, 19.218], [10.012, 2.102, 20.64], [6.423, 1.187, 22.625], [4.676, 8.834, 24.637], [6.425, 7.688, 24.216], [0.27, 7.724, 20.259], [4.73, 10.417, 21.027], [9.925, 7.692, 24.213], [5.06, 7.731, 20.685], [3.237, 7.791, 16.909], [6.422, 2.439, 24.209], [8.176, 5.026, 23.116], [4.675, 6.394, 24.593], [1.585, 2.53, 20.53], [9.002, 3.224, 14.211], [8.35, 0.428, 13.799], [3.43, 0.722, 13.286], [8.388, 1.014, 16.741], [4.338, 4.244, 14.466], [0.767, 3.984, 17.803], [0.482, 4.085, 14.016], [1.78, 0.397, 14.109], [2.299, 4.458, 14.088], [10.439, 10.44, 15.279], [8.13, 5.219, 20.914], [6.024, 5.948, 18.692], [0.094, 8.488, 10.269], [6.236, 3.637, 14.306], [10.163, 0.55, 17.048], [0.602, 2.186, 17.115], [0.36, 4.211, 12.164], [1.019, 2.098, 14.064], [6.446, 6.147, 20.483], [4.324, 5.426, 15.837], [10.059, 3.766, 19.294], [2.476, 10.178, 15.733], [5.727, 3.024, 18.546], [3.889, 2.78, 15.551], [0.725, 7.267, 16.38], [0.352, 5.875, 18.339], [2.916, 9.228, 19.423]]}, "structure_after_r2SCAN": {"cell_angstrom": [10.5, 10.5, 30.0], "elements": "O Si O Si O O O O O O Si O Si O O O O Si O Si O O O Si O O Si O O O O Si Si Si O O Si O Si O O O O O O O Si Si Si O Si O Si Si O Si O O O O Si O Si Si O O O O O O Si O O Hf O O O O O O O Hf O O Hf O O Hf Hf Hf Hf O O O O O Hf O O O O O Hf O Hf Hf Hf O Hf O Hf Hf O O O Hf O Hf Hf O O O O Hf O O O O O O Hf O O Hf O O Hf O O Hf Hf O O O Ac O O Nb Nb Nb Nb O O O O O O Nb O O O Nb O O O O O Ac O O", "tags": "10001100010110110101101110011001111100011100111000100111100001000000010011211212221112221112221121211221212112211211211221221222211222112112221111111111111111111111111111", "positions_angstrom": [[0.538, 4.52, 15.721], [8.499, 0.38, 6.58], [6.005, 5.307, 8.172], [9.253, 5.872, 7.115], [7.546, 2.326, 12.241], [6.802, 3.463, 10.134], [2.183, 1.842, 8.36], [8.112, 10.235, 8.023], [0.698, 2.908, 6.44], [5.964, 9.029, 9.472], [9.8, 2.844, 7.287], [0.305, 5.664, 9.791], [0.996, 1.836, 9.449], [5.594, 0.103, 7.553], [2.464, 5.503, 11.127], [9.113, 10.08, 11.443], [1.512, 9.627, 8.029], [4.77, 0.385, 12.472], [10.091, 1.973, 8.624], [9.856, 6.976, 9.852], [4.442, 4.376, 9.932], [7.318, 10.379, 5.568], [6.926, 0.918, 9.93], [4.092, 5.458, 11.101], [5.078, 1.709, 11.506], [7.854, 5.862, 6.282], [1.434, 7.113, 6.265], [6.076, 6.793, 15.342], [3.144, 8.566, 9.879], [1.994, 0.681, 6.0], [9.397, 4.352, 7.653], [7.511, 7.496, 15.108], [0.108, 9.748, 11.05], [1.128, 4.678, 10.752], [8.016, 7.513, 13.527], [4.725, 9.47, 11.678], [5.011, 2.874, 6.365], [5.503, 6.865, 6.064], [4.252, 7.87, 6.072], [5.885, 0.322, 13.582], [7.236, 9.08, 15.356], [0.9, 0.534, 10.392], [9.069, 6.907, 8.378], [4.816, 9.271, 5.356], [8.97, 6.787, 11.207], [4.817, 6.899, 10.802], [7.61, 3.568, 13.378], [2.5, 8.381, 8.421], [2.096, 2.129, 6.756], [8.59, 2.023, 6.557], [4.716, 8.487, 10.4], [5.71, 4.23, 5.784], [5.738, 3.947, 9.048], [8.801, 6.29, 12.746], [7.792, 5.014, 12.694], [6.561, 2.09, 10.956], [1.403, 3.207, 10.191], [1.685, 7.072, 7.885], [0.053, 6.23, 6.147], [9.991, 10.393, 6.274], [1.025, 9.971, 6.499], [4.544, 4.944, 12.569], [6.66, 10.376, 8.735], [6.28, 5.552, 6.571], [3.852, 8.416, 7.539], [5.303, 1.534, 5.483], [3.381, 3.003, 6.331], [5.571, 2.79, 7.909], [1.128, 8.597, 5.67], [0.938, 9.543, 12.51], [5.718, 0.02, 5.93], [2.946, 6.941, 5.58], [3.9, 2.159, 20.108], [6.683, 10.085, 16.99], [6.182, 8.807, 22.408], [4.63, 4.608, 20.625], [7.365, 7.303, 19.945], [6.179, 3.56, 22.409], [7.857, 9.049, 18.237], [7.932, 3.234, 24.22], [7.931, 8.485, 24.221], [4.429, 4.674, 22.703], [8.661, 6.942, 16.045], [0.79, 10.072, 20.583], [2.746, 3.853, 19.975], [9.68, 8.808, 22.405], [0.938, 0.792, 24.168], [7.93, 9.923, 22.695], [5.986, 1.97, 19.935], [2.599, 0.466, 20.029], [4.01, 2.134, 17.131], [9.683, 0.833, 22.214], [4.432, 0.792, 24.167], [2.678, 3.561, 22.41], [5.253, 8.534, 17.702], [9.646, 0.648, 18.788], [4.432, 9.922, 22.696], [0.018, 9.17, 17.516], [0.929, 3.232, 24.228], [2.752, 0.771, 18.007], [10.115, 5.951, 13.679], [6.181, 6.084, 22.218], [2.68, 7.338, 23.8], [7.992, 9.765, 20.658], [2.68, 2.085, 23.795], [4.817, 6.602, 16.798], [9.681, 2.087, 23.796], [2.834, 5.824, 19.146], [9.568, 9.133, 19.43], [0.926, 8.485, 24.222], [0.93, 4.672, 22.702], [9.813, 5.59, 19.884], [2.421, 3.516, 17.922], [2.683, 0.838, 22.208], [7.855, 2.302, 20.438], [2.79, 7.351, 20.224], [4.426, 3.232, 24.224], [6.218, 9.002, 19.854], [3.375, 9.447, 17.134], [9.684, 3.557, 22.409], [7.924, 0.795, 24.165], [0.955, 4.781, 20.651], [0.937, 6.044, 24.172], [0.929, 9.924, 22.694], [4.822, 0.347, 16.57], [2.685, 6.088, 22.215], [2.679, 8.812, 22.413], [9.68, 6.084, 22.218], [7.932, 6.044, 24.173], [6.191, 0.337, 18.922], [9.772, 1.887, 20.274], [6.179, 0.834, 22.209], [4.432, 8.481, 24.221], [6.182, 7.336, 23.8], [0.061, 7.433, 19.892], [4.427, 10.021, 20.632], [9.681, 7.34, 23.797], [4.807, 7.388, 20.301], [3.062, 7.546, 16.505], [6.179, 2.086, 23.793], [7.932, 4.674, 22.7], [4.431, 6.041, 24.177], [1.355, 2.222, 20.182], [8.982, 3.171, 14.149], [8.219, 0.104, 13.53], [3.237, 0.63, 12.996], [8.178, 0.834, 16.386], [4.267, 3.996, 14.248], [0.576, 3.805, 17.465], [0.422, 3.88, 13.805], [1.629, 0.223, 13.84], [2.265, 4.11, 13.743], [10.274, 10.174, 15.012], [7.875, 4.923, 20.515], [5.799, 5.65, 18.271], [0.177, 8.38, 10.113], [6.19, 3.528, 14.172], [9.944, 0.361, 16.746], [0.34, 2.016, 16.747], [0.16, 4.242, 11.993], [0.802, 1.894, 13.777], [6.192, 5.846, 20.055], [4.108, 5.024, 15.738], [9.828, 3.527, 18.942], [2.309, 9.96, 15.413], [5.548, 2.774, 18.141], [3.782, 2.435, 15.179], [0.438, 7.148, 15.916], [0.096, 5.628, 17.96], [2.675, 8.918, 19.014]]}, "run_times": ["melt and quench of 2 cells with the learned potential PET-MAD, 64 runs (170 atoms): 3,037 to 6,193 s each on 4 vCPUs (AMD EPYC, Intel Xeon).", "r²SCAN relaxation, 128 runs (170 atoms): 350 to 2,711 s each on 16 vCPUs (AMD EPYC, Intel Xeon).", "HSE06 single point, 4 runs (170 atoms): 1,071 to 3,193 s each on 16 vCPUs (AMD EPYC, Intel Xeon)."]}